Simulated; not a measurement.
{"formula": "Ga2I3", "space_group": "P2_1/c", "property": "relaxed structure and formation energy", "method": {"name": "r²SCAN+rVV10", "program": "our DFT code"}, "notes": ["A learned potential took the relaxation's first steps, and DFT finished it. No distortion of lower symmetry was looked for, except any that an order of spins or orbitals brings, so the crystal may be unstable against one.", "The values with spin–orbit coupling rest on a further run, with no atom moved. All the others leave it out. In our tests on six compounds, our DFT code and VASP differed by 0.01 eV per atom on average in the coupling's effect on the formation energy.", "The hull is built from a list of measured and predicted phases of these elements, in the same method. Most of those were relaxed by a learned potential and then loosely by DFT, which in a few left the potential's cell as it was.", "A label such as Ga1 counts that element's sites, in the structure's order.", "Our list of phases has no other structure of this formula, so none was compared.", "The gap of a halide in r²SCAN+rVV10 is typically 25 to 35% too narrow, by our tests."], "structure": {"cell": {"a": 7.605, "b": 8.494, "c": 13.578, "beta": 123.12}, "sites": [["Ga", "4e", 0.1254, 0.0987, 0.0593], ["Ga", "4e", 0.2511, 0.6277, 0.2939], ["I", "4e", 0.0604, 0.6629, 0.9146], ["I", "4e", 0.3134, 0.2026, 0.9576], ["I", "4e", 0.4145, 0.5132, 0.7639]], "relaxed_in": "r²SCAN+rVV10", "before_relaxation": {"source": "a calculated one from the Materials Project", "space_group": "P2_1/c", "cell": {"a": 7.763, "b": 8.594, "c": 13.964, "beta": 121.94}, "sites": [["Ga", "4e", 0.1232, 0.0953, 0.0598], ["Ga", "4e", 0.2717, 0.611, 0.3053], ["I", "4e", 0.0481, 0.6697, 0.9053], ["I", "4e", 0.3161, 0.2048, 0.9648], ["I", "4e", 0.4029, 0.5201, 0.7543]]}}, "values": {"formation_energy_eV_per_atom": -0.439, "energy_above_hull_meV_per_atom": 9, "cohesive_energy_eV_per_atom": 2.52, "band_gap_eV": 2.52, "gap_is_direct": false, "least_direct_gap_eV": 2.55, "density_g_per_cm3": 4.7, "volume_Å3_per_atom": 36.73, "magnetic_order": "none", "formation_energy_with_spin_orbit_eV_per_atom": -0.427, "band_gap_with_spin_orbit_eV": 2.45, "least_direct_gap_with_spin_orbit_eV": 2.48, "dimensions_of_bonding": 3, "is_polar": false, "nearest_neighbours_Å": {"Ga–Ga": 2.38, "Ga–I": 2.6}, "neighbours": {"Ga1": "1 Ga at 2.38 Å and 3 I (2 at 2.60 and 1 at 2.62 Å) [GaI₃, with angles of 107, 108 and 110°]", "Ga2": "6 I at 3.25 to 3.52 Å [1 more I at 4.02 Å]", "I1": "3 Ga (1 at 2.60, 1 at 3.25 and 1 at 3.52 Å)", "I2": "3 Ga (1 at 2.62, 1 at 3.25 and 1 at 3.45 Å)", "I3": "3 Ga (1 at 2.60, 1 at 3.27 and 1 at 3.40 Å)"}, "lowest_mixture_of_other_formulas": [{"formula": "GaI2", "space_group": "C2/m", "share_of_atoms": 0.9, "formation_energy_eV_per_atom": -0.499, "structure_is_by_analogy": true}, {"formula": "Ga", "share_of_atoms": 0.1}], "energy_above_that_mixture_meV_per_atom": 9}, "measured": ["Measured at an unlisted temperature: a = 7.603 Å, b = 8.715 Å, c = 13.453 Å and β = 122.94° (Gerlach et al., Zeitschrift für anorganische und allgemeine Chemie 486, 7, 1982; COD 1537331). The relaxed volume is 1.8% smaller. In the measured cell, the relaxed fractional coordinates put the farthest atom 0.30 Å from its measured place.", "Measured: volume 37.40 Å³/atom (diffraction)."], "notes_on_the_results": {"notes": ["Through its 3 I, Ga1 shares an edge with 1 Ga, and corners with 4 Ga (Ga–I–Ga 94 to 119°). Through its 6 I, Ga2 shares edges with 2 Ga, and corners with 8 Ga (Ga–I–Ga 94 to 138°).", "The formation energy is relative to α-Ga and solid I₂.", "The GaI₂ in the mixture lies 15 meV per atom below a measured form, which is in space group R3c (COD 1537330).", "No moments survive from a start with parallel spins.", "The band gap is indirect, from a point near k = (0, 0.25, 0) to the zone-boundary point k = (0, 0.5, 0.5). The least direct gap lies at a point near k = (0, 0.25, 0). Here k is in the reciprocal axes of the conventional cell."], "on_the_method": {"known_error": "On compounds with a large volume per atom in our tests, it missed measured formation enthalpies by 0.06 eV per atom and volumes by 1.7% on average. Its competing phases and elements may have used any of our builds. Put on one zero, their energies agreed within 0.13 meV per atom in nine of ten, but about one magnetic run in fifty ended in another state."}}, "run_times": {"relaxation_and_ground_state": ["The learned potential PET-MAD, first guess at the structure, which DFT may not use (20 atoms): 10 s on 4 vCPUs (AMD EPYC).", "Our DFT code, r²SCAN+rVV10 single point (20 atoms, 12 k-points, spin-polarised): 13 s on 16 vCPUs (AMD EPYC).", "Our DFT code, r²SCAN+rVV10 single point (20 atoms, 12 k-points): 18 s on 4 vCPUs (AMD EPYC).", "Our DFT code, r²SCAN+rVV10 relaxation, 2 runs (20 atoms): 21 s (60 k-points, 2 steps) and 27 s (12 k-points, 9 steps) on 16 vCPUs (AMD EPYC).", "Our DFT code, r²SCAN+rVV10 single point with band energies, 5 runs (20 atoms, 18 k-points): from 12 s (bands at 17 k-points) to 33 s (bands at 59 k-points) on 16 vCPUs (AMD EPYC), summing to 95 s.", "Our DFT code, r²SCAN+rVV10+SOC single point with band energies (20 atoms, 12 k-points, bands at 15 k-points): 32 s on 16 vCPUs (AMD EPYC).", "Together these used 52 vCPU-minutes."]}}